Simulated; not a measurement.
{"formula": "Tl2MnSnSe4", "space_group": "I-42m", "property": "altermagnetism and spin splitting", "method": {"name": "r²SCAN+rVV10", "program": "dft", "known_error": "Its classing of a given order agreed with a second analysis for all 137 antiferromagnets in our tests, so it is as sure as the calculated order and structure."}, "notes": ["These values belong to the calculated collinear order, which may well not be the real one, and another order would have others.", "In the calculated order, spins are opposed in half of the Mn–Mn pairs at 6.61 Å and in all at 6.71 Å. The real crystal's pattern can be another.", "The values leave out spin–orbit coupling.", "The remaining notes are on the crystal's structure and ground state.", "Without a U, the gap in r²SCAN+rVV10 of a compound with moments on an open d shell can be several times too narrow.", "With spin–orbit coupling a gap in r²SCAN+rVV10 is usually too narrow, so it needn't be nearer the real one than the gap without.", "r²SCAN+rVV10 can choose the wrong magnetic order, or give one to a crystal that really has none."], "caution": "The crystal's structure or ground state is in some doubt; see the notes after the results.", "structure": {"cell": {"a": 8.057, "c": 6.711}, "sites": [["Tl", "4c", 0, 0.5, 0], ["Mn", "2a", 0, 0, 0], ["Sn", "2b", 0, 0, 0.5], ["Se", "8i", 0.1702, 0.1702, 0.253]], "relaxed_in": "r²SCAN+rVV10", "starting_structure": "a calculated one, made by putting other elements into a structure from the Materials Project or the Crystallography Open Database and relaxing it with the learned potential PET-OMat"}, "values": {"is_altermagnet": false, "largest_spin_moment_within_a_sphere_μB": 4.32}, "ground_state": {"method": "r²SCAN+rVV10", "program": "dft", "energy_above_hull_meV_per_atom": 0, "magnetic_order": "antiferromagnetic"}, "notes_on_the_results": {"notes": ["It isn't an altermagnet, since a translation takes one spin's atoms to the other's, which makes the two spins' bands the same at every k-point. None of the orders that were searched is one.", "The remaining notes are on the crystal's structure and ground state.", "In its magnetic order, a distortion shifts atoms by up to 0.01 Å, which is averaged out in the structure that is given."]}}